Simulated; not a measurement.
{"material": "amorphous Si₆₀B₂₆Al₁₄ oxide", "nominal_atomic_percent": {"Al": 5.0, "B": 9.29, "O": 64.29, "Si": 21.43}, "how_its_cells_were_made": "The learned potential PET-MAD-S 1.6 cooled 6 melts of about 98 atoms (starting temperature 4100 to 4500 K) at 110 to 120 K/ps, with its pressure corrected to DFT's, to 45% of their starting temperature, and then to 300 K in a few ps. VASP, in r²SCAN+rVV10 without spin, then relaxed each glass's atoms and volume at 0 K. Springs kept the hot anions from pairing. So fast a quench leaves more disorder than a real glass has, and the composition may really crystallise or unmix.", "cell": "Number 5 of 6. One cell's values scatter about the glass's.", "atoms_in_the_cell": {"Al": 5, "B": 9, "O": 63, "Si": 21}, "structure": {"method": "A learned potential's quench, last relaxed in r²SCAN+rVV10 by our DFT code.", "cubic_cell_side_angstrom": 11.248, "positions_angstrom": {"Al": [[0.56, 1.54, 10.56], [3.44, 7.74, 3.17], [5.4, 3.07, 5.42], [1.33, 8.26, 5.65], [3.39, 9.06, 8.4]], "B": [[0.68, 6.32, 7.88], [4.73, 5.86, 1.52], [5.33, 7.02, 8.0], [6.17, 2.4, 9.21], [8.39, 7.01, 10.89], [3.12, 1.06, 2.65], [4.04, 5.1, 7.95], [1.52, 3.58, 4.35], [6.18, 7.53, 0.06]], "O": [[7.92, 1.86, 0.35], [8.63, 0.43, 5.05], [1.53, 10.06, 4.84], [1.92, 0.36, 2.67], [6.4, 10.58, 4.23], [5.91, 0.18, 0.42], [2.19, 0.67, 6.75], [6.38, 1.69, 5.34], [6.85, 10.75, 6.84], [5.34, 6.56, 0.48], [1.24, 3.02, 10.03], [4.47, 4.52, 1.34], [1.29, 0.15, 9.97], [2.01, 4.8, 4.74], [11.02, 0.68, 4.16], [0.03, 9.67, 2.79], [1.62, 3.11, 7.4], [11.01, 7.83, 5.14], [9.57, 7.29, 10.26], [6.91, 3.44, 8.69], [8.42, 6.55, 0.92], [9.83, 4.88, 2.29], [10.42, 1.19, 0.2], [4.17, 7.52, 8.39], [5.39, 5.56, 8.26], [10.8, 9.51, 9.32], [0.5, 3.59, 3.47], [11.02, 7.27, 8.07], [4.38, 6.42, 2.68], [1.46, 6.58, 6.74], [9.38, 2.81, 4.02], [5.99, 1.28, 8.48], [8.7, 8.37, 8.08], [8.39, 10.54, 0.31], [4.08, 10.69, 5.41], [10.15, 5.28, 4.85], [7.16, 7.21, 10.34], [0.83, 5.25, 8.67], [2.03, 8.05, 2.27], [6.17, 8.85, 0.43], [6.38, 4.31, 6.19], [9.06, 0.71, 2.43], [3.18, 2.33, 2.13], [2.17, 8.96, 9.57], [0.68, 9.4, 0.39], [4.51, 10.34, 8.18], [2.35, 9.21, 6.88], [4.27, 0.51, 3.1], [6.32, 7.63, 7.32], [3.74, 5.4, 6.66], [3.31, 4.47, 8.87], [1.98, 2.43, 4.9], [4.72, 3.62, 3.91], [2.73, 7.31, 4.86], [8.49, 7.19, 5.79], [10.93, 7.26, 1.53], [4.39, 9.12, 3.34], [5.84, 2.42, 1.86], [6.8, 10.22, 9.46], [5.67, 2.54, 10.47], [4.08, 2.64, 6.52], [9.12, 7.18, 3.36], [7.97, 5.72, 7.87]], "Si": [[9.0, 0.74, 0.82], [6.79, 4.64, 7.66], [2.56, 2.23, 6.41], [4.82, 10.49, 3.95], [2.63, 10.58, 6.02], [2.57, 5.91, 5.7], [4.55, 3.27, 2.37], [7.9, 7.25, 7.26], [9.49, 1.18, 3.91], [6.31, 1.77, 0.49], [6.01, 10.93, 8.22], [1.75, 3.91, 8.8], [7.05, 0.27, 5.41], [0.63, 8.55, 1.74], [0.96, 9.83, 10.12], [10.01, 8.16, 8.98], [9.61, 6.47, 2.0], [6.84, 10.23, 11.09], [0.79, 10.86, 3.54], [9.74, 6.89, 4.82], [10.24, 4.14, 3.67]]}}, "density": {"method": "The volume that VASP's r²SCAN+rVV10 gave after the learned potential's quench.", "known_error": "It was 4% from the measured density (root mean square) in 45 oxide glasses and dense films.", "g_per_cm3": 2.14}, "thermal_conductivity": {"method": "Calculated by the harmonic theory of Allen and Feldman, in r²SCAN+rVV10 without spin, by our plane-wave PAW DFT code. That relaxed the cell's atoms again at its volume, to 0.003 eV/Å, and found its force constants by perturbation theory, at 500 eV and Γ. They were interpolated to 4×4×4 wavevectors, with the long-ranged forces of the Born charges. A mode's diffusivity sums its couplings to the others by the heat flux, and we gave that sum's delta function a Gaussian's standard deviation of 1.6 meV, which is four spacings of the lower half of the modes. The modes have Bose–Einstein statistics, and the structure is frozen at every temperature. Anharmonicity, the long free paths of sound waves, any electrons' heat and a film's interfaces are left out.", "known_error": "It usually reads low, and it failed its check on films. For about 55 bulk oxide glasses at room temperature, it gave a median 0.8 of the measured value, and 0.65 to 1.1 for eight in ten. About a quarter of those were measured as diffusivities, which we multiplied by our own heat capacities. For 19 oxide and nitride films the median was 0.8 too, but that range was 0.5 to 1.6, and it predicted the changes between one laboratory's films no better than assuming none. In–Zn and In–Ga–Zn oxides read 0.45 to 0.75, and no oxide of Hf or Zr could be checked. Other temperatures are nearly unchecked, and the cold values can be much lower still, as Si₃N₄'s was at 100 K.", "at_300_k_w_per_m_k": 0.801, "along_x_y_and_z_at_300_k_w_per_m_k": [0.737, 0.933, 0.734], "by_temperature_w_per_m_k": {"100 K": 0.403, "150 K": 0.554, "200 K": 0.662, "250 K": 0.742, "300 K": 0.801, "400 K": 0.884, "500 K": 0.936, "600 K": 0.97}}, "dielectric_response": {"method": "Perturbation theory in r²SCAN+rVV10 by our DFT code, on a shifted 2×2×2 mesh, with the ions' part from the harmonic modes at Γ. One soft mode can dominate that part in a cell.", "known_error": "These weren't themselves checked against measurements. In 356 oxide cells both constants were a median 2% above those of a method in VASP, whose static constant erred by about 25% against measured oxides. That one was 1.6 to 1.8 times too high for five of nine films with much La or Zr, and only 0.4 to 0.6 of the four highest measured constants, those of Nb₂O₅, SrTa₂O₆, LaLuO₃ and a bismuth borate.", "electronic_dielectric_constant": 2.15, "static_dielectric_constant": 3.9, "mean_born_charges_e": {"Al": 2.68, "B": 2.24, "O": -1.59, "Si": 3.18}}, "run_times": ["r²SCAN+rVV10 relaxation, perturbation theory with a field and Allen–Feldman sums in our DFT code (98 atoms): 459 s on 16 vCPUs (AMD EPYC)."]}